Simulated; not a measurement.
{"material": "amorphous Si₁O₁.₄₅N₀.₃₆ on InAs", "family": "amorphous insulators on silicon, germanium and other cubic channels", "design": {"channel": "InAs", "host": "Si", "guest": null, "share": 0.5, "nitrogen": 0.2}, "what": "one periodic stack of amorphous Si₁O₁.₄₅N₀.₃₆ and InAs(001), with two interfaces", "formula": "In48As40N26O101Si64", "method": "A stack is periodic, with two abrupt interfaces on InAs(001), and has no native oxide, interlayer, hydrogen or fixed charge. Both of the channel's faces end in In. The insulator has just enough extra anions to take the electrons of the faces' cut bonds. The insulator was melted and quenched between the faces by the learned potential PET-MAD, with every mass set to 25 u, under restraints that keep the channel whole, its back bonds free of anions, the anions apart and the film unpolarised. Then r²SCAN relaxed it for up to about eight steps at one k-point, with the channel's inner planes held, and lined up the two sides by the potentials at their atoms. The insulator's edges are medians over 6 cells of the glass alone, which PET-MAD quenched and r²SCAN relaxed. They are from PBE0 with 1/ε∞ of exact exchange, in one snapshot of PET-MAD's zero-point and 300 K vibrations. The channel's edges are HSE06's at r²SCAN's lattice, with the valence edge raised as spin–orbit coupling raises r²SCAN's. The code is our DFT code, but for the channel's lattice and spin–orbit shift and the glass's ε∞, which are VASP's.", "check_against_measurements": {"summary": "This method failed its check, against internal photoemission from one group on 12 channels and photoemission from seven groups on silicon. Between channels, a change in the insulator's conduction edge over the channel's valence edge was 0.68 eV off (root mean square), where 0.5 was allowed and predicting no change gives 0.70. A change of insulator was 0.69 eV off for electrons, against 0.64, and 0.87 for holes, against 0.92. Without silica, both were about twice as far off as predicting no change. Against internal photoemission, the conduction edges of insulators other than silica lay 0.5 eV too low on silicon, on average, and 0.5 eV too high on germanium. Barriers for holes were 0.7 eV too high on average, and Al₂O₃'s and HfO₂'s on silicon 0.9 to 2.3 eV too high. Nine of the alloy channels weren't compared, SiGe among them. The channel's gap, which the barrier for electrons subtracts, is unchecked, as are the density, the permittivity and the bonds.", "properties": {}}, "caveats": ["The potential feels no long-range field, and it sets where the ions near the interface end up, and so the interface's dipole. Melting eight pairs again in r²SCAN moved their mean barriers by up to 0.7 eV, and the standard errors leave that out.", "A stack has a gap if r²SCAN gives it over 0.3 eV at its one k-point. The others are averaged in, and the mean is unsound if they are the majority.", "By our own rule, a cell is partly crystallised if its cations' strongest Bragg peak is over half a perfect crystal's. Glassy ones have 0.15 to 0.4 of it, and some lie between.", "The hybrid's gaps of these glasses can miss those of real films by about 2 eV either way. Silica's is 9.9 eV against a measured 8.9 (Afanas'ev and Stesmans, 2000)."], "this_stack": {"electron_barrier_ev": 4.32, "hole_barrier_ev": 2.842, "r2scan_gap_at_one_k_point_ev": 0.133}, "mean_of_all_stacks": {"electron_barrier_ev": 4.679, "hole_barrier_ev": 2.483, "percent_with_a_gap": 50.0}, "partly_crystallised": false, "strongest_bragg_peak_of_the_cations": 0.155, "mean_atom_of_the_channel_faces": {"bonds_to_insulator_anions": 2.188, "bonds_to_insulator_cations": 0.312, "bonds_along_the_face": 0.0, "share_with_under_four_bonds": 0.125}, "largest_force_left_ev_angstrom": 0.202, "quench_ps": 13.8, "structure_from_learned_potential": {"lattice_angstrom": [[12.219, 0.0, 0.0], [0.0, 12.219, 0.0], [0.0, 0.0, 32.979]], "sites_fractional": [["In", 0.9734, 0.9621, 0.4557], ["In", 0.2736, 0.3115, 0.4657], ["In", 0.9969, 0.5336, 0.4538], ["In", 0.2744, 0.7218, 0.4582], ["In", 0.4843, 0.0203, 0.4557], ["In", 0.789, 0.3104, 0.4814], ["In", 0.5274, 0.4864, 0.45], ["In", 0.7221, 0.7498, 0.4397], ["As", 0.1191, 0.3868, 0.4175], ["As", 0.3528, 0.1496, 0.4174], ["As", 0.1367, 0.8637, 0.4169], ["As", 0.3896, 0.6108, 0.4081], ["As", 0.6567, 0.3575, 0.4131], ["As", 0.8724, 0.1344, 0.4249], ["As", 0.605, 0.8982, 0.4079], ["As", 0.8686, 0.6323, 0.4046], ["In", 0.9978, 0.2443, 0.3724], ["In", 0.2452, 0.001, 0.3707], ["In", 0.0093, 0.7588, 0.367], ["In", 0.2456, 0.4967, 0.3674], ["In", 0.5011, 0.2483, 0.3706], ["In", 0.7589, 0.0137, 0.3708], ["In", 0.4985, 0.7524, 0.3662], ["In", 0.7472, 0.4959, 0.3652], ["As", 0.125, 0.125, 0.3242], ["As", 0.375, 0.375, 0.3242], ["As", 0.125, 0.625, 0.3242], ["As", 0.375, 0.875, 0.3242], ["As", 0.625, 0.125, 0.3242], ["As", 0.875, 0.375, 0.3242], ["As", 0.625, 0.625, 0.3242], ["As", 0.875, 0.875, 0.3242], ["In", 0.0, 0.0, 0.2779], ["In", 0.25, 0.25, 0.2779], ["In", 0.0, 0.5, 0.2779], ["In", 0.25, 0.75, 0.2779], ["In", 0.5, 0.0, 0.2779], ["In", 0.75, 0.25, 0.2779], ["In", 0.5, 0.5, 0.2779], ["In", 0.75, 0.75, 0.2779], ["As", 0.125, 0.375, 0.2316], ["As", 0.375, 0.125, 0.2316], ["As", 0.125, 0.875, 0.2316], ["As", 0.375, 0.625, 0.2316], ["As", 0.625, 0.375, 0.2316], ["As", 0.875, 0.125, 0.2316], ["As", 0.625, 0.875, 0.2316], ["As", 0.875, 0.625, 0.2316], ["In", 0.0, 0.25, 0.1852], ["In", 0.25, 0.0, 0.1852], ["In", 0.0, 0.75, 0.1852], ["In", 0.25, 0.5, 0.1852], ["In", 0.5, 0.25, 0.1852], ["In", 0.75, 0.0, 0.1852], ["In", 0.5, 0.75, 0.1852], ["In", 0.75, 0.5, 0.1852], ["As", 0.125, 0.125, 0.1389], ["As", 0.375, 0.375, 0.1389], ["As", 0.125, 0.625, 0.1389], ["As", 0.375, 0.875, 0.1389], ["As", 0.625, 0.125, 0.1389], ["As", 0.875, 0.375, 0.1389], ["As", 0.625, 0.625, 0.1389], ["As", 0.875, 0.875, 0.1389], ["In", 0.9844, 0.0196, 0.09], ["In", 0.2472, 0.2549, 0.094], ["In", 0.9913, 0.5093, 0.0939], ["In", 0.2421, 0.7676, 0.0908], ["In", 0.4993, 0.9995, 0.0907], ["In", 0.7535, 0.2509, 0.0903], ["In", 0.4867, 0.5144, 0.0947], ["In", 0.7407, 0.7607, 0.0913], ["As", 0.1333, 0.3981, 0.051], ["As", 0.3774, 0.1427, 0.0451], ["As", 0.1188, 0.9065, 0.0429], ["As", 0.3879, 0.6571, 0.0474], ["As", 0.6181, 0.3932, 0.052], ["As", 0.8795, 0.1492, 0.0359], ["As", 0.6399, 0.9007, 0.0411], ["As", 0.8697, 0.6352, 0.0457], ["In", 0.0207, 0.3, 0.9955], ["In", 0.2169, 0.0717, 0.0], ["In", 0.9864, 0.7724, 0.003], ["In", 0.2459, 0.5414, 0.0093], ["In", 0.5352, 0.2507, 0.0047], ["In", 0.746, 0.0328, 0.9812], ["In", 0.5101, 0.7821, 0.9963], ["In", 0.7321, 0.516, 0.0025], ["O", 0.1097, 0.6103, 0.8113], ["Si", 0.83, 0.4877, 0.7537], ["Si", 0.6606, 0.6606, 0.9243], ["O", 0.0552, 0.8776, 0.8561], ["O", 0.3918, 0.0347, 0.5253], ["O", 0.2526, 0.7634, 0.9292], ["O", 0.6368, 0.852, 0.6106], ["Si", 0.6762, 0.4348, 0.8177], ["O", 0.1239, 0.1166, 0.6314], ["Si", 0.2425, 0.1733, 0.6316], ["N", 0.5636, 0.4341, 0.8468], ["Si", 0.6377, 0.602, 0.6514], ["Si", 0.3838, 0.7943, 0.8383], ["Si", 0.7686, 0.4043, 0.6389], ["O", 0.606, 0.8577, 0.691], ["Si", 0.1774, 0.2467, 0.9174], ["Si", 0.5988, 0.6397, 0.5205], ["O", 0.1578, 0.2132, 0.9671], ["O", 0.5099, 0.3939, 0.7102], ["O", 0.308, 0.1193, 0.5928], ["Si", 0.2673, 0.8205, 0.6682], ["O", 0.7148, 0.3065, 0.8144], ["Si", 0.9135, 0.9055, 0.684], ["O", 0.6688, 0.8957, 0.8471], ["Si", 0.7248, 0.9455, 0.8065], ["Si", 0.1852, 0.8988, 0.8525], ["O", 0.7726, 0.2948, 0.6108], ["O", 0.146, 0.7839, 0.6807], ["N", 0.8582, 0.8617, 0.8901], ["N", 0.6008, 0.1381, 0.969], ["O", 0.7269, 0.3682, 0.6839], ["O", 0.8956, 0.4418, 0.641], ["Si", 0.3924, 0.6271, 0.6393], ["O", 0.6987, 0.5675, 0.5387], ["O", 0.4471, 0.691, 0.8192], ["N", 0.866, 0.9252, 0.8097], ["O", 0.3203, 0.4855, 0.9581], ["Si", 0.6735, 0.8505, 0.5639], ["O", 0.0323, 0.6052, 0.6609], ["O", 0.9232, 0.9903, 0.7209], ["O", 0.1332, 0.0392, 0.7251], ["O", 0.4695, 0.0654, 0.9027], ["Si", 0.9843, 0.5939, 0.8247], ["Si", 0.3716, 0.5125, 0.5261], ["O", 0.7749, 0.5981, 0.912], ["O", 0.6142, 0.6377, 0.4712], ["Si", 0.4237, 0.6688, 0.7707], ["Si", 0.3332, 0.3948, 0.6132], ["O", 0.6042, 0.7639, 0.5368], ["Si", 0.4138, 0.2215, 0.8151], ["O", 0.9276, 0.7146, 0.8291], ["N", 0.2944, 0.6898, 0.7597], ["Si", 0.2485, 0.361, 0.7584], ["Si", 0.3983, 0.3897, 0.684], ["O", 0.7134, 0.0853, 0.617], ["N", 0.1507, 0.7539, 0.5556], ["Si", 0.1529, 0.2899, 0.5625], ["N", 0.2708, 0.9597, 0.8911], ["O", 0.3582, 0.4447, 0.5687], ["Si", 0.9588, 0.1313, 0.903], ["Si", 0.4931, 0.5077, 0.8852], ["Si", 0.1506, 0.6361, 0.5255], ["N", 0.2203, 0.3058, 0.6078], ["Si", 0.7769, 0.2708, 0.7113], ["Si", 0.5918, 0.105, 0.9194], ["Si", 0.6363, 0.0772, 0.5777], ["O", 0.7789, 0.3706, 0.9752], ["Si", 0.9595, 0.5048, 0.6771], ["O", 0.9719, 0.111, 0.7816], ["O", 0.7622, 0.5197, 0.8379], ["O", 0.6336, 0.6398, 0.9722], ["Si", 0.8686, 0.8152, 0.5147], ["Si", 0.7201, 0.8933, 0.8935], ["O", 0.1393, 0.6643, 0.9893], ["O", 0.2999, 0.931, 0.6907], ["O", 0.8887, 0.2109, 0.9361], ["Si", 0.4128, 0.1177, 0.564], ["O", 0.7334, 0.7313, 0.7368], ["O", 0.6095, 0.5696, 0.6973], ["Si", 0.3438, 0.8551, 0.9186], ["O", 0.8919, 0.5441, 0.5723], ["O", 0.4793, 0.5466, 0.762], ["O", 0.995, 0.954, 0.65], ["N", 0.2797, 0.6076, 0.512], ["Si", 0.8803, 0.0695, 0.8161], ["Si", 0.8077, 0.1729, 0.6279], ["O", 0.4016, 0.8985, 0.8069], ["O", 0.7949, 0.9135, 0.6622], ["O", 0.6529, 0.9732, 0.5476], ["O", 0.5104, 0.0734, 0.5921], ["N", 0.737, 0.7009, 0.6564], ["O", 0.3312, 0.0548, 0.7527], ["Si", 0.9274, 0.8424, 0.8455], ["O", 0.0141, 0.3437, 0.568], ["N", 0.9797, 0.4084, 0.9437], ["N", 0.9657, 0.5185, 0.8693], ["O", 0.9877, 0.0172, 0.9277], ["N", 0.1782, 0.3825, 0.9026], ["O", 0.0896, 0.1739, 0.552], ["O", 0.4299, 0.8122, 0.8838], ["O", 0.5593, 0.615, 0.8974], ["O", 0.0664, 0.9615, 0.5792], ["Si", 0.573, 0.2314, 0.5165], ["Si", 0.6678, 0.1984, 0.791], ["O", 0.6856, 0.4988, 0.625], ["O", 0.2961, 0.3544, 0.7119], ["Si", 0.1887, 0.6124, 0.7704], ["O", 0.2297, 0.4842, 0.7701], ["Si", 0.2605, 0.0441, 0.7114], ["O", 0.5117, 0.4018, 0.9169], ["O", 0.1228, 0.3081, 0.7588], ["Si", 0.0969, 0.8819, 0.5422], ["N", 0.3563, 0.4953, 0.6505], ["O", 0.7994, 0.3858, 0.896], ["Si", 0.0276, 0.0392, 0.6156], ["Si", 0.0593, 0.4703, 0.9076], ["N", 0.0298, 0.7872, 0.94], ["O", 0.2066, 0.333, 0.5223], ["O", 0.8777, 0.3462, 0.7393], ["Si", 0.8265, 0.5698, 0.5301], ["Si", 0.8278, 0.5084, 0.8805], ["Si", 0.5413, 0.3199, 0.8791], ["O", 0.4895, 0.5743, 0.5296], ["N", 0.6928, 0.0098, 0.9179], ["O", 0.8175, 0.1835, 0.6769], ["Si", 0.6219, 0.809, 0.7372], ["O", 0.3595, 0.8315, 0.5519], ["O", 0.0911, 0.6343, 0.7355], ["Si", 0.3228, 0.0036, 0.7987], ["O", 0.0933, 0.5284, 0.5466], ["O", 0.3326, 0.2916, 0.7857], ["N", 0.6912, 0.4728, 0.7652], ["O", 0.2846, 0.1411, 0.6771], ["N", 0.1479, 0.5803, 0.9141], ["N", 0.8967, 0.4614, 0.5042], ["O", 0.1971, 0.9427, 0.5172], ["O", 0.6524, 0.9046, 0.7682], ["O", 0.6148, 0.2157, 0.8899], ["Si", 0.3476, 0.0799, 0.8835], ["Si", 0.9603, 0.2068, 0.5593], ["Si", 0.2734, 0.7697, 0.582], ["O", 0.4279, 0.2811, 0.8582], ["O", 0.3563, 0.7219, 0.6709], ["O", 0.8028, 0.8271, 0.5575], ["O", 0.8634, 0.6808, 0.5072], ["O", 0.5728, 0.1501, 0.4782], ["Si", 0.8152, 0.6896, 0.7013], ["O", 0.3945, 0.4261, 0.4873], ["Si", 0.8572, 0.3426, 0.9374], ["O", 0.8089, 0.8649, 0.4745], ["O", 0.4112, 0.8796, 0.9596], ["Si", 0.9396, 0.8907, 0.9316], ["O", 0.2575, 0.851, 0.6199], ["N", 0.8584, 0.5562, 0.7092], ["Si", 0.5742, 0.4936, 0.735], ["O", 0.5241, 0.6393, 0.6298], ["N", 0.9244, 0.1348, 0.6017], ["O", 0.663, 0.7899, 0.9172], ["O", 0.4061, 0.3083, 0.6424], ["O", 0.002, 0.1954, 0.7109], ["O", 0.8652, 0.8939, 0.9735], ["O", 0.3707, 0.8783, 0.4738], ["Si", 0.1388, 0.702, 0.941], ["O", 0.6574, 0.1834, 0.5505], ["N", 0.8963, 0.1208, 0.8602], ["Si", 0.2631, 0.4943, 0.9145], ["O", 0.6926, 0.2213, 0.742], ["O", 0.3613, 0.5245, 0.8814], ["O", 0.9196, 0.5245, 0.7866], ["O", 0.6276, 0.3475, 0.504], ["Si", 0.3276, 0.9195, 0.5176], ["O", 0.5103, 0.7481, 0.7463], ["O", 0.2502, 0.7846, 0.8435], ["O", 0.0913, 0.6569, 0.4816], ["O", 0.0761, 0.1914, 0.8946], ["Si", 0.6912, 0.8344, 0.6548], ["Si", 0.0195, 0.3154, 0.7291], ["Si", 0.055, 0.7005, 0.696], ["N", 0.9894, 0.8762, 0.5113], ["O", 0.2896, 0.1812, 0.9076], ["Si", 0.979, 0.4646, 0.5494], ["O", 0.8812, 0.2165, 0.5222], ["O", 0.3276, 0.6562, 0.597], ["N", 0.9315, 0.7709, 0.6972], ["N", 0.7398, 0.0849, 0.8012], ["O", 0.4512, 0.229, 0.54], ["Si", 0.0109, 0.0795, 0.7368], ["O", 0.1974, 0.9713, 0.8108], ["O", 0.534, 0.2012, 0.7936], ["N", 0.3569, 0.1038, 0.8314], ["O", 0.039, 0.4131, 0.6972]]}, "structure_after_r2scan": {"lattice_angstrom": [[12.219, 0.0, 0.0], [0.0, 12.219, 0.0], [0.0, 0.0, 32.979]], "sites_fractional": [["In", 0.9724, 0.9455, 0.4624], ["In", 0.2754, 0.2949, 0.4691], ["In", 0.9954, 0.5197, 0.4578], ["In", 0.2739, 0.7038, 0.4634], ["In", 0.4806, 0.0018, 0.46], ["In", 0.796, 0.2821, 0.4864], ["In", 0.5225, 0.4737, 0.4516], ["In", 0.7177, 0.7358, 0.4452], ["As", 0.1222, 0.3774, 0.4203], ["As", 0.3551, 0.1371, 0.4198], ["As", 0.1362, 0.8537, 0.4207], ["As", 0.3885, 0.6025, 0.4104], ["As", 0.6571, 0.3463, 0.4163], ["As", 0.875, 0.1224, 0.4286], ["As", 0.6054, 0.8861, 0.4114], ["As", 0.8674, 0.6233, 0.4085], ["In", 0.9959, 0.2412, 0.3739], ["In", 0.2404, 0.9951, 0.3723], ["In", 0.0051, 0.7539, 0.3692], ["In", 0.2422, 0.4927, 0.3686], ["In", 0.4993, 0.2459, 0.372], ["In", 0.7543, 0.0081, 0.3725], ["In", 0.4947, 0.7474, 0.3673], ["In", 0.7418, 0.49, 0.3673], ["As", 0.125, 0.125, 0.3242], ["As", 0.375, 0.375, 0.3242], ["As", 0.125, 0.625, 0.3242], ["As", 0.375, 0.875, 0.3242], ["As", 0.625, 0.125, 0.3242], ["As", 0.875, 0.375, 0.3242], ["As", 0.625, 0.625, 0.3242], ["As", 0.875, 0.875, 0.3242], ["In", 0.0, 0.0, 0.2779], ["In", 0.25, 0.25, 0.2779], ["In", 0.0, 0.5, 0.2779], ["In", 0.25, 0.75, 0.2779], ["In", 0.5, 0.0, 0.2779], ["In", 0.75, 0.25, 0.2779], ["In", 0.5, 0.5, 0.2779], ["In", 0.75, 0.75, 0.2779], ["As", 0.125, 0.375, 0.2316], ["As", 0.375, 0.125, 0.2316], ["As", 0.125, 0.875, 0.2316], ["As", 0.375, 0.625, 0.2316], ["As", 0.625, 0.375, 0.2316], ["As", 0.875, 0.125, 0.2316], ["As", 0.625, 0.875, 0.2316], ["As", 0.875, 0.625, 0.2316], ["In", 0.0, 0.25, 0.1852], ["In", 0.25, 0.0, 0.1852], ["In", 0.0, 0.75, 0.1852], ["In", 0.25, 0.5, 0.1852], ["In", 0.5, 0.25, 0.1852], ["In", 0.75, 0.0, 0.1852], ["In", 0.5, 0.75, 0.1852], ["In", 0.75, 0.5, 0.1852], ["As", 0.125, 0.125, 0.1389], ["As", 0.375, 0.375, 0.1389], ["As", 0.125, 0.625, 0.1389], ["As", 0.375, 0.875, 0.1389], ["As", 0.625, 0.125, 0.1389], ["As", 0.875, 0.375, 0.1389], ["As", 0.625, 0.625, 0.1389], ["As", 0.875, 0.875, 0.1389], ["In", 0.9898, 0.0131, 0.0907], ["In", 0.2577, 0.2426, 0.0932], ["In", 0.9957, 0.5036, 0.0947], ["In", 0.2465, 0.761, 0.0911], ["In", 0.4983, 0.0011, 0.0888], ["In", 0.755, 0.2457, 0.0906], ["In", 0.4892, 0.5109, 0.095], ["In", 0.7422, 0.7562, 0.0915], ["As", 0.1329, 0.3826, 0.0548], ["As", 0.3916, 0.1458, 0.0416], ["As", 0.1243, 0.8953, 0.0453], ["As", 0.3888, 0.6478, 0.0479], ["As", 0.615, 0.3814, 0.0533], ["As", 0.8779, 0.1347, 0.0381], ["As", 0.6397, 0.8919, 0.0425], ["As", 0.8683, 0.6223, 0.0484], ["In", 0.0216, 0.2771, 0.0012], ["In", 0.2333, 0.0493, 0.0029], ["In", 0.9899, 0.7581, 0.0087], ["In", 0.2465, 0.5227, 0.0142], ["In", 0.5601, 0.2595, 0.9933], ["In", 0.7501, 0.0115, 0.9826], ["In", 0.5173, 0.7651, 0.9978], ["In", 0.7406, 0.4943, 0.0054], ["O", 0.1076, 0.5728, 0.8182], ["Si", 0.829, 0.4525, 0.7592], ["Si", 0.6583, 0.6278, 0.9296], ["O", 0.0523, 0.8403, 0.8608], ["O", 0.3955, 0.0106, 0.531], ["O", 0.252, 0.7281, 0.9373], ["O", 0.6408, 0.8219, 0.6165], ["Si", 0.6724, 0.4012, 0.823], ["O", 0.1311, 0.0813, 0.6386], ["Si", 0.2485, 0.1414, 0.6373], ["N", 0.5603, 0.3985, 0.8534], ["Si", 0.637, 0.5685, 0.657], ["Si", 0.3819, 0.7552, 0.845], ["Si", 0.769, 0.3722, 0.6442], ["O", 0.5991, 0.8153, 0.6962], ["Si", 0.1727, 0.2156, 0.9239], ["Si", 0.6033, 0.6121, 0.5257], ["O", 0.1568, 0.1883, 0.9739], ["O", 0.5084, 0.3584, 0.716], ["O", 0.317, 0.0878, 0.5996], ["Si", 0.2679, 0.7867, 0.6751], ["O", 0.71, 0.2726, 0.8204], ["Si", 0.9136, 0.871, 0.6893], ["O", 0.6666, 0.8629, 0.8504], ["Si", 0.7235, 0.9128, 0.8097], ["Si", 0.1824, 0.8608, 0.8571], ["O", 0.7745, 0.2626, 0.6166], ["O", 0.1471, 0.7534, 0.6897], ["N", 0.8547, 0.8287, 0.8942], ["N", 0.6005, 0.1126, 0.9721], ["O", 0.7285, 0.3364, 0.6895], ["O", 0.8951, 0.4124, 0.6463], ["Si", 0.3923, 0.5956, 0.6448], ["O", 0.7057, 0.5408, 0.5425], ["O", 0.4466, 0.6512, 0.8271], ["N", 0.8642, 0.8922, 0.814], ["O", 0.3185, 0.4531, 0.9651], ["Si", 0.6796, 0.82, 0.57], ["O", 0.0367, 0.5714, 0.6679], ["O", 0.9309, 0.953, 0.7267], ["O", 0.1391, 0.0086, 0.7317], ["O", 0.4616, 0.0316, 0.9094], ["Si", 0.9812, 0.5587, 0.8303], ["Si", 0.3771, 0.4881, 0.5317], ["O", 0.7718, 0.5606, 0.9197], ["O", 0.6137, 0.6173, 0.4763], ["Si", 0.4233, 0.63, 0.7781], ["Si", 0.3364, 0.3639, 0.6179], ["O", 0.6084, 0.7343, 0.5436], ["Si", 0.4088, 0.1845, 0.82], ["O", 0.9232, 0.6789, 0.8341], ["N", 0.294, 0.6527, 0.7684], ["Si", 0.2457, 0.3253, 0.7629], ["Si", 0.398, 0.3565, 0.689], ["O", 0.722, 0.0505, 0.6214], ["N", 0.1533, 0.7276, 0.5611], ["Si", 0.1587, 0.2606, 0.567], ["N", 0.2648, 0.9238, 0.8963], ["O", 0.3608, 0.4165, 0.5737], ["Si", 0.9525, 0.0998, 0.9069], ["Si", 0.4901, 0.4689, 0.892], ["Si", 0.1572, 0.6114, 0.5303], ["N", 0.2246, 0.2737, 0.6127], ["Si", 0.7752, 0.2368, 0.7163], ["Si", 0.5863, 0.0698, 0.9232], ["Si", 0.644, 0.046, 0.5822], ["O", 0.7649, 0.338, 0.9788], ["Si", 0.9601, 0.4723, 0.6827], ["O", 0.9724, 0.0792, 0.7858], ["O", 0.7549, 0.4887, 0.8443], ["O", 0.6355, 0.6183, 0.9784], ["Si", 0.8721, 0.789, 0.5206], ["Si", 0.7166, 0.8598, 0.8965], ["O", 0.1329, 0.6402, 0.9962], ["O", 0.3039, 0.8964, 0.6977], ["O", 0.8753, 0.1744, 0.9402], ["Si", 0.4209, 0.0909, 0.5702], ["O", 0.733, 0.6958, 0.7427], ["O", 0.6078, 0.5353, 0.7029], ["Si", 0.3381, 0.8222, 0.9242], ["O", 0.8988, 0.5154, 0.577], ["O", 0.4789, 0.5083, 0.7687], ["O", 0.9886, 0.923, 0.6539], ["N", 0.2873, 0.5856, 0.5179], ["Si", 0.8793, 0.0366, 0.8195], ["Si", 0.8121, 0.1413, 0.6331], ["O", 0.4011, 0.8607, 0.8145], ["O", 0.7898, 0.8791, 0.6724], ["O", 0.6605, 0.9415, 0.5527], ["O", 0.5186, 0.0429, 0.5974], ["N", 0.7369, 0.6663, 0.6623], ["O", 0.3362, 0.0187, 0.759], ["Si", 0.9243, 0.8079, 0.8493], ["O", 0.0205, 0.3174, 0.5728], ["N", 0.97, 0.3757, 0.9499], ["N", 0.9611, 0.4858, 0.8757], ["O", 0.9831, 0.9871, 0.9319], ["N", 0.1733, 0.3512, 0.9104], ["O", 0.0949, 0.1449, 0.5579], ["O", 0.426, 0.7748, 0.891], ["O", 0.5553, 0.5744, 0.9065], ["O", 0.0731, 0.9333, 0.585], ["Si", 0.5805, 0.2049, 0.5224], ["Si", 0.6648, 0.1651, 0.7958], ["O", 0.6836, 0.4649, 0.6306], ["O", 0.2949, 0.3213, 0.7168], ["Si", 0.1869, 0.5761, 0.7771], ["O", 0.2257, 0.4473, 0.7762], ["Si", 0.266, 0.0111, 0.7172], ["O", 0.5104, 0.3581, 0.9232], ["O", 0.1207, 0.2715, 0.7637], ["Si", 0.1006, 0.8556, 0.5472], ["N", 0.3581, 0.463, 0.6557], ["O", 0.7942, 0.3511, 0.9005], ["Si", 0.0318, 0.0095, 0.6213], ["Si", 0.0536, 0.4376, 0.914], ["N", 0.0278, 0.7604, 0.9455], ["O", 0.2102, 0.3043, 0.5266], ["O", 0.8772, 0.3094, 0.7448], ["Si", 0.8336, 0.543, 0.5347], ["Si", 0.8232, 0.4742, 0.8859], ["Si", 0.5368, 0.281, 0.8826], ["O", 0.4964, 0.5458, 0.5371], ["N", 0.685, 0.9728, 0.9227], ["O", 0.8161, 0.1489, 0.6826], ["Si", 0.62, 0.7714, 0.7426], ["O", 0.3613, 0.8095, 0.5597], ["O", 0.0888, 0.6019, 0.743], ["Si", 0.323, 0.965, 0.8043], ["O", 0.1003, 0.5024, 0.5508], ["O", 0.3285, 0.2548, 0.7906], ["N", 0.6899, 0.4386, 0.7708], ["O", 0.2911, 0.1082, 0.6832], ["N", 0.1423, 0.5468, 0.9227], ["N", 0.904, 0.4365, 0.5086], ["O", 0.2011, 0.916, 0.5225], ["O", 0.6506, 0.871, 0.772], ["O", 0.6106, 0.1765, 0.8921], ["Si", 0.3409, 0.0445, 0.8889], ["Si", 0.9662, 0.1793, 0.5653], ["Si", 0.2749, 0.7423, 0.5881], ["O", 0.421, 0.2456, 0.8632], ["O", 0.3551, 0.6865, 0.6779], ["O", 0.809, 0.7947, 0.5644], ["O", 0.8723, 0.6549, 0.5126], ["O", 0.5734, 0.1251, 0.4838], ["Si", 0.8154, 0.6557, 0.7069], ["O", 0.3992, 0.4051, 0.4919], ["Si", 0.8491, 0.3068, 0.9421], ["O", 0.8063, 0.8415, 0.4825], ["O", 0.4039, 0.8561, 0.965], ["Si", 0.936, 0.8608, 0.9352], ["O", 0.2557, 0.8181, 0.6274], ["N", 0.86, 0.5226, 0.7156], ["Si", 0.573, 0.4583, 0.7403], ["O", 0.5239, 0.6084, 0.636], ["N", 0.932, 0.109, 0.6082], ["O", 0.6594, 0.7553, 0.9199], ["O", 0.4075, 0.2759, 0.6475], ["O", 0.0034, 0.1599, 0.7146], ["O", 0.8631, 0.8688, 0.9779], ["O", 0.3753, 0.8533, 0.4804], ["Si", 0.1341, 0.6722, 0.9471], ["O", 0.6655, 0.1522, 0.5553], ["N", 0.8965, 0.0884, 0.8634], ["Si", 0.2586, 0.4615, 0.9217], ["O", 0.689, 0.1916, 0.7472], ["O", 0.3589, 0.4874, 0.8892], ["O", 0.9166, 0.4854, 0.7935], ["O", 0.6388, 0.3186, 0.5101], ["Si", 0.3319, 0.8947, 0.5241], ["O", 0.5114, 0.7097, 0.755], ["O", 0.2481, 0.7457, 0.8508], ["O", 0.0993, 0.6357, 0.4863], ["O", 0.0672, 0.166, 0.9026], ["Si", 0.6896, 0.7992, 0.6611], ["Si", 0.0182, 0.2792, 0.7336], ["Si", 0.0559, 0.6674, 0.7028], ["N", 0.9917, 0.853, 0.5168], ["O", 0.2815, 0.1436, 0.9143], ["Si", 0.9865, 0.4378, 0.5531], ["O", 0.8868, 0.1887, 0.5284], ["O", 0.3281, 0.6278, 0.6029], ["N", 0.9321, 0.7364, 0.7029], ["N", 0.7382, 0.0521, 0.8055], ["O", 0.4608, 0.2036, 0.5477], ["Si", 0.0149, 0.0459, 0.7414], ["O", 0.1975, 0.9302, 0.815], ["O", 0.5307, 0.1654, 0.7998], ["N", 0.3522, 0.0671, 0.8372], ["O", 0.0374, 0.3785, 0.7027]]}, "definitions": "The barrier for holes is the channel's valence edge less the insulator's, and that for electrons is the insulator's conduction edge less the channel's. By our own rule, the glass's valence edge passes over one filled level for every 20 anions, which in oxides usually puts it 0.2 to 0.7 eV under the highest, and with nitrogen can put it further. Its conduction edge passes over up to as many empty levels that are spread over fewer than ten atoms.", "run_times": ["r²SCAN and HSE06 on the channel's crystal in our DFT code (8 atoms): 52 s on 16 vCPUs (AMD EPYC).", "melt, quench and vibrations of the glass with PET-MAD, 6 runs (121 atoms): 1,526 to 1,768 s each on 4 vCPUs (Intel Xeon).", "r²SCAN relaxation of the glass in our DFT code, 6 runs (121 atoms): 119 to 493 s each on 16 vCPUs (AMD EPYC, Intel Xeon).", "levels of the glass in our DFT code, once with HSE06 and twice with dielectric-dependent PBE0, 6 runs (121 atoms): 172 to 542 s each on 16 vCPUs (AMD EPYC, Intel Xeon).", "melt and quench of the insulator on the channel with PET-MAD, 10 runs (279 atoms): 691 to 1,629 s each on 16 vCPUs (AMD EPYC, Intel Xeon).", "r²SCAN relaxation of the stack in our DFT code, 10 runs (279 atoms): 286 to 917 s each on 16 vCPUs (AMD EPYC, Intel Xeon)."]}